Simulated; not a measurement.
{"formula": "Sr2BN2Cl", "space_group": "Pnma", "property": "refractive index and optical absorption", "method": {"name": "r²SCAN by independent particles, moved to HSE06's gap, without excitons, local fields, phonons or spin–orbit coupling", "program": "dft", "known_error": "In our tests on 54 crystals with direct gaps over 1.2 eV, it missed the refractive index measured below the gap by 3% on average, while Abbe numbers were about a quarter too high, and absorption near the edge was often only half the measured."}, "notes": ["Local fields, which are strong in a molecule or a molecular ion, would lower the index most along its bonds, and can halve the birefringence.", "The onsets share the error of HSE06's gap. In our tests on 150 semiconductors to which it gave 1 to 4 eV, HSE06 missed the measured gap by 0.3 eV on average, and was up to about 1 eV too narrow in ionic ones.", "The remaining notes are on the crystal's structure and ground state.", "The gap in r²SCAN is typically 20 to 30% too narrow, by our tests."], "structure": {"cell": {"a": 12.43, "b": 4.177, "c": 9.222}, "sites": [["Sr", "4c", 0.0876, 0.25, 0.1171], ["Sr", "4c", 0.1703, 0.25, 0.5596], ["B", "4c", 0.3338, 0.25, 0.3285], ["N", "4c", 0.2856, 0.25, 0.199], ["N", "4c", 0.3773, 0.25, 0.4624], ["Cl", "4c", 0.4376, 0.25, 0.8549]], "relaxed_in": "r²SCAN", "starting_structure": "a measured one from the Crystallography Open Database"}, "values": {"refractive_index_at_long_wavelengths": 1.84, "electronic_permittivity": 3.39, "refractive_index_at_589_nm": 1.88, "refractive_index_at_589_nm_by_polarisation": {"along a": 1.85, "along b": 1.82, "along c": 1.97}, "birefringence_at_long_wavelengths": 0.128, "birefringence_at_589_nm": 0.145, "abbe_number": 30, "onset_of_direct_absorption_at_1_per_μm_eV": 4.85, "onset_above_band_gap_eV": 0.95, "onset_of_direct_absorption_at_10_per_μm_eV": 4.97, "direct_absorption_at_589_nm_per_μm": 0, "efficiency_of_an_ideal_solar_cell_0.5_μm_thick_by_direct_absorption_percent": 0.0}, "ground_state": {"method": "r²SCAN", "program": "dft", "energy_above_hull_meV_per_atom": 0, "magnetic_order": "none"}, "notes_on_the_results": {"notes": ["Every transition is moved up by 0.70 eV, which makes the least direct gap 4.05 eV, as in HSE06. The band gap in HSE06 is 3.89 eV, and without phonons nothing is absorbed between the two.", "The transition across r²SCAN's least direct gap, at Γ, is forbidden or nearly so: its Kane energy 2|p|²/m is under 0.01 eV. The first transition at that point whose mean Kane energy is 1 eV or more lies 1.84 eV higher.", "Direct absorption that is under 1 per μm, but can still matter in a thick piece, begins at the least direct gap of 4.05 eV.", "Some polarisation reaches 1 per μm at 4.67 eV, and at 4.90 eV all of them do, a spread of 0.24 eV. By axis, it is first reached at 4.90 eV along a, 4.67 eV along b and 4.89 eV along c.", "Up to 11 eV, the mean ε₂, smoothed, has peaks of 2.3 at 5.3 eV and 4.4 at 8.7 eV."]}, "run_times": {"this_property": ["HSE06 single point with band energies (24 atoms, 12 k-points, bands at 5 k-points): 35 s on 16 vCPUs (Intel Xeon).", "r²SCAN single point with independent-particle optics, 2 runs (24 atoms, 40 k-points): 31 s (1 k-point for the optics, 84 empty bands) and 11 min (132 empty bands) on 4 vCPUs (AMD EPYC).", "Together these used 56 vCPU-minutes."]}}